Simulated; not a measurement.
{"fragment": "OCFO", "formula": "CO2F", "face": "Ir(100)", "about": "Part of a network of reactions for the thermal atomic layer deposition of Ir on itself. The slab was cut from the crystal at rev-vdW-DF2's lattice (a = 3.859 Å), and is 7.7 Å thick, with its lowest 60% of atoms held. In rev-vdW-DF2 its surface energy is 22% above that of the lowest face that was tried, (111). In rev-vdW-DF2's tests of this slab with Cl, CO and an adatom, a finer k-mesh than the energies' moved an energy of adsorption by up to 0.009 eV (0.5%), a wider cell (where the site was the same) by 0.02 eV (0.9%), and more held layers by 0.06 eV (3.3%), where the percentages are of those energies' mean size. This face is as it was cut. A real clean Ir(100) takes on a denser, nearly hexagonal top layer, which many adsorbates undo, and which wasn't calculated.", "method": "Plane-wave PAW DFT. rev-vdW-DF2 made the structures and vibrations, from starts that learned potentials proposed, and r²SCAN+rVV10, optB88-vdW and RPBE are single points on those structures. optB88-vdW is close kin to rev-vdW-DF2, so their agreement shows little, and RPBE has no dispersion, so it binds large fragments too weakly. A star marks what is adsorbed. Each fragment is alone in its cell on a clean face, where a film that grows is crowded and rough. Energies are electronic, with no zero-point energy unless they say so. The slab is Ir80, with its lowest 48 atoms held, in a cell of 1.19 nm² by 25 Å, with a dipole correction. Its k-mesh is 2×2 shifted for structures and 3×3 shifted for energies, which are extrapolated from a Gaussian smearing of 0.2 eV. Each energy had a search for lower electronic states. rev-vdW-DF2's also tested for a magnet, and the other methods have spin only where it found one. Free molecules and solids were relaxed in rev-vdW-DF2 too, in cells and meshes of their own, and each method has one cutoff for them and the slab. Atoms count as bonded within 1.22 times the sum of their covalent radii plus 0.1 Å, and hollows of different stacking aren't told apart. Wavenumbers are with the slab held still, so by the reduced mass the stretch of a bond to one of its atoms is too low, by up to about half where that atom is much the lighter.", "search": "The learned potential PET-MAD relaxed 112 starts, which were made by docking it at random sites. It then tried 64 changes to the lowest. Another learned potential relaxed 144 more starts. DFT relaxed 2 of the proposed structures.", "known_errors": ["Against 9 binding energies of H, O and small molecules on Ru, Rh and Ir, derived from measurements, the mean absolute error was 0.33 eV (29% of the mean size) in rev-vdW-DF2, 0.49 (43%) in r²SCAN+rVV10, 0.33 (29%) in optB88-vdW and 0.29 (25%) in RPBE. In rev-vdW-DF2, all of them were too strong. RPBE's error is mostly that of NH₃ and two alkanes, which it binds too weakly or not at all. In rev-vdW-DF2, 7 differences between them of over 0.2 eV (0.61 on average) were 25% off, and 100% had the right sign. So rev-vdW-DF2 missed our pass mark (0.2 eV and 25%, with differences under 50% off and 85% right in sign). Trends between faces are barely tested. No measured case had a halogen, a precursor or a large ligand, or was on Mo or a compound.", "A random 75 early fragments were searched again, about three times as hard and from another seed. In rev-vdW-DF2 that found a state over 0.1 eV lower (3% of a mean formation energy) in 6 of them, by at most 0.8 eV. The larger ones among them had had about 50 to 65 starts on PET-MAD, where later ones have 112."], "first_starts_that_became_something_else_on_PET-MAD": {"CO2* + F*": 9, "CFO* + O*": 1}, "formation_energy_eV": {"reaction": "2 H2O(g) + CH4(g) + HF(g) → OCFO* + 4.5 H2(g)", "rev-vdW-DF2": 1.52, "r²SCAN+rVV10": 1.55, "optB88-vdW": 1.37, "RPBE": 2.46, "range": "1.09 eV, 63% of their mean size (0.18 eV without RPBE)", "signs": "agree"}, "in_rev-vdW-DF2": {"bonded": "O to 1 Ir (×2)", "bonds_to_the_slab_Å": {"O1–Ir(s)": [2.1], "O3–Ir(s)": [2.1]}, "own_bonds_Å": {"O1–C2": 1.26, "C2–O3": 1.26, "C2–F4": 1.33}, "bader_charge_e": -0.53, "bader_charges_e": {"O1": -1.09, "C2": 2.25, "O3": -1.08, "F4": -0.61}, "work_function_eV": {"clean": 5.81, "with_it": 5.84}, "d_band_centre_of_the_bonded_atoms_when_clean_eV": -2.02, "largest_move_of_a_slab_atom_Å": 0.09, "wavenumbers_cm-1": "43 108 116 151 252 271 657 668 725 1003 1346 1549", "poses_and_their_eV_above_it_on_the_structures_mesh": [["O to 1 Ir (×2)", 0.0], ["O to 1 Ir (×2)", 0.5]], "structure_Å": "O1 0.00 0.00 2.16; C2 0.00 -1.14 2.68; O3 0.00 -2.28 2.16; F4 0.00 -1.14 4.02; Ir(s) 0.00 0.27 0.08; Ir(s) 0.00 -2.55 0.08"}, "run_times": ["a search for a fragment's poses with the learned potential PET-MAD (84 atoms): 636 s on 16 vCPUs (Intel Xeon).", "relaxations with a learned potential, and not DFT (84 atoms): 28 s on one shared H100.", "rev-vdW-DF2 relaxation of a slab, 3 runs (80 to 84 atoms): 58 to 366 s each on 16 vCPUs (Intel Xeon).", "rev-vdW-DF2 single point on a slab, with a search for lower electronic states, 3 runs (80 to 84 atoms): 29 to 641 s each on 16 vCPUs (AMD EPYC).", "r²SCAN+rVV10 single point on a slab, with a search for lower electronic states, 2 runs (80 to 84 atoms): 193 to 205 s each on 16 vCPUs (AMD EPYC).", "optB88-vdW single point on a slab, with a search for lower electronic states, 2 runs (80 to 84 atoms): 49 to 180 s each on 16 vCPUs (AMD EPYC, Intel Xeon).", "RPBE single point on a slab, with a search for lower electronic states, 2 runs (80 to 84 atoms): 56 to 110 s each on 16 vCPUs (AMD EPYC, Intel Xeon).", "rev-vdW-DF2 force constants of an adsorbate by finite differences in the DFT code (84 atoms): 1,017 s on 16 vCPUs (Intel Xeon)."]}